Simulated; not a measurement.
{"formula": "ZrIr", "space_group": "Pm-3m", "property": "relaxed structure and ground state", "method": {"name": "r²SCAN+rVV10", "program": "dft", "spin_orbit_shift_from": {"band gap": "r²SCAN+rVV10+SOC", "formation energy": "r²SCAN+rVV10+SOC"}, "in_general": "The crystal is relaxed with density functional theory in a plane-wave PAW code, using r²SCAN+rVV10, with spin. That is r²SCAN, a meta-GGA functional, with the nonlocal rVV10 term for dispersion forces. DFT starts from a learned potential's guess (PET-MAD or PET-OMat) where that lies near the starting structure, and from the starting structure too where the guess goes far. A few collinear magnetic orders are tried wherever a moment survives, and the relaxation keeps the starting symmetry unless such an order lowers it. All this is at 0 K, for perfectly ordered crystals, without zero-point energy, spin–orbit coupling or a Hubbard U."}, "values": {"volume_Å3_per_atom": 17.7, "density_g_per_cm3": 13.3, "formation_energy_eV_per_atom": -0.827, "cohesive_energy_eV_per_atom": 7.62, "band_gap_eV": 0.0, "formation_energy_with_spin_orbit_eV_per_atom": -0.813, "band_gap_with_spin_orbit_eV": 0.0, "magnetic_order": "none"}, "structure": {"cell": {"a": 3.283}, "sites": [["Zr", "1a", 0, 0, 0], ["Ir", "1b", 0.5, 0.5, 0.5]], "relaxed_in": "r²SCAN+rVV10", "starting_structure": "a calculated one from the Materials Project", "before_relaxation": {"space_group": "Pm-3m", "cell": {"a": 3.317}, "sites": [["Zr", "1a", 0, 0, 0], ["Ir", "1b", 0.5, 0.5, 0.5]]}}, "notes_on_the_results": {"notes": ["Relaxed ZrIr: space group Pm-3m, 2 atoms in the primitive cell, 17.70 Å³ per atom, 13.30 g/cm³", "Neighbours: Zr has 8 Ir at 2.84 Å and 6 Zr at 3.28 Å. Ir has 8 Zr at 2.84 Å and 6 Ir at 3.28 Å.", "Formation energy: −0.827 eV per atom, from ω-Zr (space group P6/mmm, lower in r²SCAN+rVV10 than its usual form) and fcc Ir (space group Fm-3m).", "Cohesive energy: 7.62 eV per atom, from free atoms. The elements' own are Zr 5.98, Ir 7.60. The calculated values leave out spin–orbit coupling.", "Magnetism: no moments.", "This is the lowest state found from six collinear starts. On the structure relaxed from parallel spins, rougher runs with fewer k-points give the states these energies in meV per Ir: parallel, −0.6; no moments, 0. With each relaxed and with the full k-points, the lowest of them loses its moments.", "Band gap (r²SCAN+rVV10): none, so it is a metal. The density of states at the Fermi level, averaged over about 0.1 eV, is 0.86 per eV per atom.", "In r²SCAN+rVV10 it is a metal with spin–orbit coupling and without it. The coupling raises the density of states at the Fermi level by 0.05 per eV per atom, to 0.91.", "In r²SCAN+rVV10 the coupling raises the formation energy by 0.014 eV per atom, to −0.813."]}, "run_times": {"this_calculation": ["The learned potential PET-MAD, first guess at the structure, which DFT may not use (2 atoms): 11 s on 4 vCPUs (Intel Xeon).", "r²SCAN+rVV10 single point, 13 runs: from 3 s (2 atoms, 256 k-points, spin-polarised) to 20 s (4 atoms, 1,024 k-points, spin-polarised, light settings) on 4 vCPUs (AMD EPYC), summing to 2.2 min.", "r²SCAN+rVV10 relaxation, 2 runs (2 atoms): 7 s (2,916 k-points, 5 steps) and 15 s (5,488 k-points, 4 steps) on 4 vCPUs (AMD EPYC).", "r²SCAN+rVV10 relaxation, 4 runs (2 atoms, 5,488 k-points, spin-polarised): from 8 s (4 steps) to 30 s (5 steps) on 16 vCPUs (Intel Xeon), summing to 58 s.", "r²SCAN+rVV10 single point with band energies (2 atoms, 1,372 k-points, bands at 204 k-points): 7 s on 4 vCPUs (AMD EPYC).", "r²SCAN+rVV10 single point with density of states (2 atoms, 4,000 k-points): 5 s on 4 vCPUs (AMD EPYC).", "r²SCAN+rVV10+SOC single point with density of states (2 atoms, 4,000 k-points): 8 s on 4 vCPUs (AMD EPYC).", "Together these used 28 vCPU-minutes."]}}